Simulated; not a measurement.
{"material": "amorphous Si₀.₆B₀.₄O₀.₇₂N₀.₇₂ on GaN", "family": "amorphous insulators on GaN and silicon carbide", "design": {"channel": "GaN", "host": "Si", "guest": "B", "share": 0.4, "nitrogen": 0.5}, "what": "one cell of amorphous Si₀.₆B₀.₄O₀.₇₂N₀.₇₂", "formula": "B22N40O39Si33", "method": "Quenched from the melt with the learned potential PET-MAD, which also gave the vibrations, and relaxed with its cell in r²SCAN (our DFT code). The gap with vibrations is from one snapshot, so its difference from the gap at rest is noisy. A gap is at Γ. It passes over one filled level for every 20 anions, and up to as many empty ones that are spread over fewer than ten atoms. The optical permittivity is from r²SCAN in VASP.", "check_against_measurements": {"summary": "Barriers for holes were compared with 18 photoemission values from three groups, mostly of simple oxides on GaN. A change of insulator within one group's values was 0.63 eV off, against 1.03 eV for predicting no change, but among the metal oxides alone it was hardly better than predicting no change. Barriers for electrons failed the same check (1.6 eV off, no better than no change), and oxynitrides, the interface's own dipole and the other properties are unchecked.", "properties": {"barrier for holes": {"bar": "missed, with an error in a change of 0.63 eV, where 0.5 was allowed and predicting no change gives 1.03", "least_change_taken_as_resolved": "0.65 eV"}}, "failed": {"barrier for electrons": "an error in a change of 1.63 eV, against a bar of 0.50 and 1.60 for predicting no change"}}, "known_limit": "Against 12 measured cases on GaN and SiC, ten of this method's conduction edges were within about 0.8 eV, as often high as low. MgO's was about 3 eV too low, and that of an oxide of Al and Ti 1.5 eV too high. So a change in the barrier for electrons between insulators was no better than predicting none.", "caveats": ["By our own rule, a cell is partly crystallised if its cations' strongest Bragg peak is over half a perfect crystal's. Glassy ones have 0.15 to 0.4 of it, and some lie between.", "The hybrid's gaps of these glasses can miss those of real films by about 2 eV either way. Silica's is 9.9 eV against a measured 8.9 (Afanas'ev and Stesmans, 2000), and MgO's barriers on GaN are 2.3 eV for holes and 0.1 for electrons, against a measured 1.2 and 2.8 (Supardan and colleagues, 2019)."], "quench_ps": 13.8, "partly_crystallised": false, "density_g_cm3": 2.236, "optical_permittivity_zz": 2.734, "gap_ev": {"r2scan": 3.969, "hse06": 4.893, "dielectric_dependent_pbe0": 6.702, "dielectric_dependent_pbe0_with_vibrations": 6.202}, "cations": {"B": {"anions_around": 2.909, "median_bond_angstrom": 1.418}, "Si": {"anions_around": 3.939, "median_bond_angstrom": 1.68}}, "largest_force_left_ev_angstrom": 0.04, "structure_from_learned_potential": {"lattice_angstrom": [[12.137, 0.0, 0.0], [0.0, 12.137, 0.0], [0.0, 0.0, 12.137]], "sites_fractional": [["N", 0.7501, 0.9183, 0.5361], ["N", 0.4311, 0.6867, 0.639], ["N", 0.4777, 0.8784, 0.9177], ["Si", 0.7814, 0.6007, 0.8146], ["O", 0.4063, 0.9594, 0.6979], ["Si", 0.0332, 0.5593, 0.2872], ["B", 0.5631, 0.7342, 0.3605], ["O", 0.6232, 0.3508, 0.0903], ["O", 0.0856, 0.3352, 0.4391], ["O", 0.9173, 0.4395, 0.0225], ["O", 0.2268, 0.113, 0.0865], ["B", 0.7047, 0.4064, 0.1421], ["Si", 0.7574, 0.0059, 0.0724], ["N", 0.1778, 0.6417, 0.9662], ["B", 0.3762, 0.7632, 0.3956], ["B", 0.5325, 0.9944, 0.1456], ["O", 0.6203, 0.9464, 0.7562], ["B", 0.4308, 0.6204, 0.7482], ["N", 0.2909, 0.4292, 0.9202], ["Si", 0.0638, 0.2893, 0.3201], ["B", 0.4477, 0.1693, 0.2158], ["O", 0.6659, 0.3282, 0.8785], ["N", 0.0367, 0.5988, 0.1525], ["O", 0.3171, 0.301, 0.4074], ["N", 0.5109, 0.6469, 0.8422], ["B", 0.4953, 0.6666, 0.5437], ["N", 0.7443, 0.0005, 0.9233], ["N", 0.644, 0.6477, 0.3519], ["Si", 0.4131, 0.1968, 0.8661], ["O", 0.474, 0.2534, 0.9773], ["O", 0.223, 0.8469, 0.8639], ["N", 0.9722, 0.698, 0.9506], ["B", 0.6363, 0.5389, 0.6491], ["Si", 0.6988, 0.6287, 0.0634], ["Si", 0.9543, 0.2474, 0.7409], ["O", 0.3737, 0.2436, 0.2345], ["O", 0.1685, 0.8954, 0.4451], ["N", 0.2418, 0.7987, 0.6367], ["Si", 0.0139, 0.4634, 0.1105], ["Si", 0.1772, 0.485, 0.9521], ["Si", 0.9419, 0.4264, 0.8872], ["Si", 0.8122, 0.9098, 0.421], ["Si", 0.0711, 0.6367, 0.8653], ["N", 0.8087, 0.2649, 0.714], ["O", 0.94, 0.6277, 0.3494], ["B", 0.3567, 0.9273, 0.229], ["Si", 0.3872, 0.4232, 0.8334], ["N", 0.9404, 0.2206, 0.2989], ["O", 0.8495, 0.706, 0.7721], ["N", 0.0349, 0.3064, 0.6549], ["N", 0.8338, 0.3932, 0.4188], ["N", 0.8209, 0.7844, 0.3593], ["Si", 0.943, 0.7758, 0.8348], ["O", 0.4958, 0.0927, 0.8442], ["Si", 0.4892, 0.3859, 0.6694], ["N", 0.1775, 0.2212, 0.2763], ["B", 0.8529, 0.9486, 0.9319], ["Si", 0.0261, 0.9529, 0.0736], ["Si", 0.8682, 0.3435, 0.2965], ["O", 0.805, 0.0959, 0.1638], ["O", 0.511, 0.4673, 0.9388], ["O", 0.3448, 0.7747, 0.0211], ["Si", 0.1119, 0.3684, 0.5685], ["N", 0.43, 0.9257, 0.1266], ["N", 0.2853, 0.1476, 0.8717], ["O", 0.9662, 0.1151, 0.7619], ["B", 0.427, 0.974, 0.5859], ["O", 0.1312, 0.5536, 0.3755], ["N", 0.8839, 0.9423, 0.0451], ["O", 0.6781, 0.8137, 0.8852], ["Si", 0.9137, 0.0908, 0.2474], ["B", 0.6707, 0.6099, 0.4606], ["N", 0.44, 0.304, 0.7767], ["N", 0.0621, 0.7358, 0.7654], ["B", 0.4134, 0.8653, 0.0257], ["Si", 0.1997, 0.0998, 0.9584], ["N", 0.4781, 0.7276, 0.4391], ["O", 0.7581, 0.614, 0.9454], ["N", 0.5677, 0.6599, 0.0242], ["Si", 0.16, 0.8356, 0.7446], ["O", 0.8703, 0.0032, 0.347], ["Si", 0.2823, 0.951, 0.3973], ["O", 0.1299, 0.4213, 0.0622], ["B", 0.8197, 0.4915, 0.4541], ["Si", 0.1902, 0.7777, 0.5082], ["B", 0.7456, 0.1888, 0.6631], ["N", 0.9192, 0.9123, 0.8397], ["O", 0.7735, 0.3453, 0.206], ["O", 0.4417, 0.3461, 0.5497], ["N", 0.3626, 0.857, 0.3241], ["Si", 0.7315, 0.3712, 0.7677], ["O", 0.2841, 0.7138, 0.4377], ["O", 0.9595, 0.297, 0.8681], ["N", 0.997, 0.4161, 0.25], ["N", 0.8307, 0.4685, 0.8072], ["B", 0.3286, 0.7289, 0.6807], ["Si", 0.4865, 0.9681, 0.8059], ["O", 0.6859, 0.6073, 0.7214], ["B", 0.6838, 0.9235, 0.8569], ["Si", 0.0213, 0.0096, 0.8171], ["O", 0.0999, 0.5061, 0.5653], ["B", 0.8552, 0.6748, 0.4019], ["O", 0.3461, 0.9958, 0.5084], ["N", 0.5924, 0.5926, 0.5472], ["Si", 0.0612, 0.7107, 0.0617], ["N", 0.4239, 0.4994, 0.7252], ["Si", 0.1731, 0.0946, 0.2074], ["N", 0.3218, 0.6778, 0.7893], ["O", 0.6372, 0.9589, 0.11], ["N", 0.0624, 0.4982, 0.8628], ["O", 0.0883, 0.6921, 0.5088], ["O", 0.1032, 0.9547, 0.7262], ["N", 0.6767, 0.123, 0.6181], ["N", 0.0372, 0.048, 0.1865], ["N", 0.0795, 0.0295, 0.9483], ["N", 0.6318, 0.42, 0.6734], ["B", 0.3338, 0.3335, 0.5157], ["B", 0.5281, 0.5829, 0.9373], ["B", 0.1079, 0.5819, 0.486], ["N", 0.087, 0.8351, 0.1042], ["Si", 0.7126, 0.7458, 0.2733], ["Si", 0.5702, 0.3443, 0.9698], ["N", 0.7936, 0.6001, 0.475], ["O", 0.2473, 0.3524, 0.5825], ["O", 0.5337, 0.966, 0.5518], ["O", 0.7483, 0.7225, 0.1476], ["N", 0.2736, 0.0156, 0.2703], ["N", 0.5215, 0.096, 0.1995], ["O", 0.5982, 0.8194, 0.2905], ["O", 0.7166, 0.5172, 0.135], ["B", 0.2886, 0.2569, 0.3113], ["Si", 0.6556, 0.9912, 0.6017], ["Si", 0.5578, 0.758, 0.914], ["Si", 0.2785, 0.7329, 0.9109]]}, "structure_after_r2scan": {"lattice_angstrom": [[12.337, -0.286, -0.066], [-0.286, 12.107, 0.356], [-0.066, 0.356, 11.696]], "sites_fractional": [["N", 0.7443, 0.9044, 0.537], ["N", 0.429, 0.6957, 0.6365], ["N", 0.4884, 0.8767, 0.9119], ["Si", 0.7817, 0.5975, 0.8125], ["O", 0.4157, 0.9714, 0.6874], ["Si", 0.027, 0.5549, 0.2992], ["B", 0.5652, 0.7426, 0.351], ["O", 0.6186, 0.3508, 0.1038], ["O", 0.0844, 0.3283, 0.4532], ["O", 0.9155, 0.436, 0.0287], ["O", 0.2109, 0.154, 0.0745], ["B", 0.7066, 0.3992, 0.154], ["Si", 0.7624, 0.0124, 0.0637], ["N", 0.1764, 0.6406, 0.9708], ["B", 0.3801, 0.7751, 0.3889], ["B", 0.5334, 0.0104, 0.1389], ["O", 0.6239, 0.9531, 0.7437], ["B", 0.4271, 0.6231, 0.7488], ["N", 0.2842, 0.4266, 0.927], ["Si", 0.0644, 0.2853, 0.3306], ["B", 0.4452, 0.1665, 0.2302], ["O", 0.6621, 0.3247, 0.8881], ["N", 0.0296, 0.5972, 0.1596], ["O", 0.3046, 0.3333, 0.4026], ["N", 0.5085, 0.6452, 0.8432], ["B", 0.4919, 0.6744, 0.5409], ["N", 0.7527, 0.9964, 0.9127], ["N", 0.6304, 0.6473, 0.3427], ["Si", 0.4209, 0.1873, 0.8691], ["O", 0.4745, 0.24, 0.9881], ["O", 0.2287, 0.8487, 0.8624], ["N", 0.9733, 0.6912, 0.9494], ["B", 0.6293, 0.541, 0.6514], ["Si", 0.7026, 0.6214, 0.0678], ["Si", 0.9437, 0.2463, 0.7512], ["O", 0.3784, 0.2406, 0.2565], ["O", 0.172, 0.8993, 0.4332], ["N", 0.2475, 0.81, 0.6343], ["Si", 0.0107, 0.4627, 0.1187], ["Si", 0.1752, 0.4841, 0.9574], ["Si", 0.9385, 0.423, 0.89], ["Si", 0.8105, 0.8935, 0.4224], ["Si", 0.0714, 0.6366, 0.8649], ["N", 0.801, 0.2648, 0.7166], ["O", 0.9363, 0.6087, 0.3714], ["B", 0.3584, 0.9422, 0.213], ["Si", 0.382, 0.4208, 0.8409], ["N", 0.9435, 0.2105, 0.3075], ["O", 0.853, 0.7029, 0.7621], ["N", 0.0349, 0.3117, 0.6752], ["N", 0.8275, 0.3691, 0.4323], ["N", 0.8209, 0.7669, 0.3672], ["Si", 0.9453, 0.7727, 0.8287], ["O", 0.5108, 0.0981, 0.8383], ["Si", 0.4836, 0.3927, 0.672], ["N", 0.1773, 0.2248, 0.2834], ["B", 0.8554, 0.9414, 0.9304], ["Si", 0.0247, 0.9524, 0.0765], ["Si", 0.8683, 0.3279, 0.3081], ["O", 0.8156, 0.1027, 0.1517], ["O", 0.5053, 0.4594, 0.9447], ["O", 0.3519, 0.7741, 0.0237], ["Si", 0.1169, 0.3676, 0.5821], ["N", 0.4323, 0.941, 0.1113], ["N", 0.3002, 0.1218, 0.8679], ["O", 0.9573, 0.1128, 0.7637], ["B", 0.4342, 0.9846, 0.5704], ["O", 0.1327, 0.5571, 0.3787], ["N", 0.8834, 0.9406, 0.0487], ["O", 0.68, 0.8111, 0.8743], ["Si", 0.9173, 0.087, 0.2444], ["B", 0.653, 0.5992, 0.454], ["N", 0.4345, 0.3062, 0.7841], ["N", 0.0637, 0.742, 0.7603], ["B", 0.4206, 0.8684, 0.0188], ["Si", 0.201, 0.1018, 0.9528], ["N", 0.4807, 0.739, 0.4307], ["O", 0.7589, 0.608, 0.947], ["N", 0.5733, 0.6508, 0.029], ["Si", 0.1633, 0.8445, 0.7403], ["O", 0.8677, 0.9884, 0.3389], ["Si", 0.2847, 0.959, 0.3829], ["O", 0.1255, 0.4234, 0.0761], ["B", 0.7985, 0.465, 0.4572], ["Si", 0.196, 0.782, 0.5037], ["B", 0.7486, 0.191, 0.6495], ["N", 0.9215, 0.9064, 0.839], ["O", 0.7764, 0.3318, 0.2109], ["O", 0.4367, 0.3568, 0.5477], ["N", 0.3642, 0.8704, 0.3134], ["Si", 0.7268, 0.3682, 0.7701], ["O", 0.289, 0.7225, 0.4367], ["O", 0.9438, 0.2909, 0.8822], ["N", 0.9936, 0.411, 0.2635], ["N", 0.8283, 0.4667, 0.8068], ["B", 0.3301, 0.7364, 0.6802], ["Si", 0.4962, 0.9747, 0.798], ["O", 0.6808, 0.6073, 0.7246], ["B", 0.6883, 0.9229, 0.846], ["Si", 0.0215, 0.0081, 0.8121], ["O", 0.1151, 0.505, 0.5767], ["B", 0.8464, 0.6529, 0.4091], ["O", 0.3517, 0.0079, 0.4927], ["N", 0.5797, 0.5945, 0.5475], ["Si", 0.0582, 0.7104, 0.0646], ["N", 0.4197, 0.5021, 0.7261], ["Si", 0.171, 0.1086, 0.2008], ["N", 0.3222, 0.6785, 0.7922], ["O", 0.6365, 0.9844, 0.1001], ["N", 0.0606, 0.4969, 0.8647], ["O", 0.0959, 0.692, 0.5105], ["O", 0.1045, 0.9622, 0.7201], ["N", 0.6964, 0.1227, 0.5877], ["N", 0.0388, 0.05, 0.1859], ["N", 0.0823, 0.0277, 0.9453], ["N", 0.6266, 0.4205, 0.6746], ["B", 0.3288, 0.3452, 0.517], ["B", 0.5275, 0.577, 0.9415], ["B", 0.1162, 0.5832, 0.492], ["N", 0.0836, 0.8343, 0.1066], ["Si", 0.7163, 0.7424, 0.2702], ["Si", 0.5669, 0.3385, 0.9793], ["N", 0.7703, 0.5728, 0.4688], ["O", 0.2484, 0.3462, 0.5942], ["O", 0.5373, 0.9756, 0.5335], ["O", 0.7545, 0.7212, 0.143], ["N", 0.2738, 0.0261, 0.25], ["N", 0.5186, 0.0991, 0.2083], ["O", 0.6167, 0.8294, 0.2825], ["O", 0.7231, 0.5114, 0.1508], ["B", 0.2867, 0.2665, 0.3168], ["Si", 0.6594, 0.9909, 0.5871], ["Si", 0.5607, 0.7544, 0.9124], ["Si", 0.28, 0.733, 0.9133]]}, "run_times": ["r²SCAN and HSE06 on the channel's crystal in our DFT code (4 atoms): 11 s on 16 vCPUs (Intel Xeon).", "melt, quench and vibrations of the glass with PET-MAD, 6 runs (134 atoms): 2,565 to 3,136 s each on 4 vCPUs (AMD EPYC).", "r²SCAN relaxation of the glass in our DFT code, 6 runs (134 atoms): 119 to 272 s each on 16 vCPUs (AMD EPYC).", "levels of the glass in our DFT code, once with HSE06 and twice with dielectric-dependent PBE0, 6 runs (134 atoms): 158 to 208 s each on 16 vCPUs (AMD EPYC).", "melt and quench of the insulator on the channel with PET-MAD, 10 runs (314 atoms): 810 to 2,029 s each on 16 vCPUs (AMD EPYC, Intel Xeon).", "r²SCAN relaxation of the stack in our DFT code, 10 runs (404 atoms): 629 to 1,217 s each on 16 vCPUs (Intel Xeon)."]}